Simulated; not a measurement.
{"formula": "C15H17N3O3", "space_group": "P-1", "property": "electric field gradients and quadrupole couplings", "method": {"name": "r²SCAN+rVV10", "program": "dft", "known_error": "In our tests on 74 crystals, 83 quadrupole couplings of various elements lay typically 10% from the measured ones, and within 25% four times in five, though small ones can be far off."}, "notes": ["The gradients are for atoms at rest. Vzz is the tensor's principal value of largest size. A coupling is the size of eQVzz/h, for the isotope's tabulated quadrupole moment Q (Stone, IAEA, INDC(NDS)-0833, 2021). A site's number counts its element's sites in the structure's order.", "Our tests had no ²H, and no ¹⁴N in a molecule. Where water or a CH₃, NH₃ or NH₄ group turns, a measured coupling is an average, and can be far smaller.", "The remaining notes are on the crystal's structure and ground state.", "In a crystal of molecules, the gap in r²SCAN+rVV10 was typically 35 to 45% narrower than by G₀W₀ in our tests."], "caution": "Some of these results are doubtful; see the notes after them.", "values": {"sites": {"C1": {"Vzz_1e21_V_per_m2": 3.76, "asymmetry": 0.61}, "C2": {"Vzz_1e21_V_per_m2": 0.93, "asymmetry": 0.35}, "C3": {"Vzz_1e21_V_per_m2": 2.34, "asymmetry": 0.37}, "C4": {"Vzz_1e21_V_per_m2": 2.91, "asymmetry": 0.34}, "C5": {"Vzz_1e21_V_per_m2": 2.77, "asymmetry": 0.44}, "C6": {"Vzz_1e21_V_per_m2": 0.55, "asymmetry": 0.54}, "C7": {"Vzz_1e21_V_per_m2": 4.86, "asymmetry": 0.08}, "C8": {"Vzz_1e21_V_per_m2": 1.98, "asymmetry": 0.55}, "C9": {"Vzz_1e21_V_per_m2": 2.37, "asymmetry": 0.35}, "C10": {"Vzz_1e21_V_per_m2": 2.65, "asymmetry": 0.17}, "C11": {"Vzz_1e21_V_per_m2": -3.05, "asymmetry": 0.43}, "C12": {"Vzz_1e21_V_per_m2": 2.86, "asymmetry": 0.24}, "C13": {"Vzz_1e21_V_per_m2": -3.13, "asymmetry": 0.37}, "C14": {"Vzz_1e21_V_per_m2": 0.54, "asymmetry": 0.92}, "C15": {"Vzz_1e21_V_per_m2": 4.84, "asymmetry": 0.03}, "H1": {"Vzz_1e21_V_per_m2": 2.82, "asymmetry": 0.04, "isotope": "2H", "quadrupole_coupling_size_MHz": 0.195, "highest_NQR_line_MHz": 0.148}, "H2": {"Vzz_1e21_V_per_m2": 2.67, "asymmetry": 0.11, "isotope": "2H", "quadrupole_coupling_size_MHz": 0.185, "highest_NQR_line_MHz": 0.144}, "H3": {"Vzz_1e21_V_per_m2": 2.76, "asymmetry": 0.03, "isotope": "2H", "quadrupole_coupling_size_MHz": 0.191, "highest_NQR_line_MHz": 0.145}, "H4": {"Vzz_1e21_V_per_m2": 2.6, "asymmetry": 0.21, "isotope": "2H", "quadrupole_coupling_size_MHz": 0.18, "highest_NQR_line_MHz": 0.144}, "H5": {"Vzz_1e21_V_per_m2": 2.8, "asymmetry": 0.04, "isotope": "2H", "quadrupole_coupling_size_MHz": 0.193, "highest_NQR_line_MHz": 0.147}, "H6": {"Vzz_1e21_V_per_m2": 2.79, "asymmetry": 0.01, "isotope": "2H", "quadrupole_coupling_size_MHz": 0.193, "highest_NQR_line_MHz": 0.145}, "H7": {"Vzz_1e21_V_per_m2": 2.85, "asymmetry": 0.08, "isotope": "2H", "quadrupole_coupling_size_MHz": 0.197, "highest_NQR_line_MHz": 0.151}, "H8": {"Vzz_1e21_V_per_m2": 2.8, "asymmetry": 0.04, "isotope": "2H", "quadrupole_coupling_size_MHz": 0.194, "highest_NQR_line_MHz": 0.147}, "H9": {"Vzz_1e21_V_per_m2": 2.8, "asymmetry": 0.1, "isotope": "2H", "quadrupole_coupling_size_MHz": 0.194, "highest_NQR_line_MHz": 0.15}, "H10": {"Vzz_1e21_V_per_m2": 2.77, "asymmetry": 0.1, "isotope": "2H", "quadrupole_coupling_size_MHz": 0.191, "highest_NQR_line_MHz": 0.148}, "H11": {"Vzz_1e21_V_per_m2": 2.78, "asymmetry": 0.09, "isotope": "2H", "quadrupole_coupling_size_MHz": 0.192, "highest_NQR_line_MHz": 0.149}, "H12": {"Vzz_1e21_V_per_m2": 2.89, "asymmetry": 0.07, "isotope": "2H", "quadrupole_coupling_size_MHz": 0.2, "highest_NQR_line_MHz": 0.153}, "H13": {"Vzz_1e21_V_per_m2": 2.86, "asymmetry": 0.08, "isotope": "2H", "quadrupole_coupling_size_MHz": 0.197, "highest_NQR_line_MHz": 0.152}, "H14": {"Vzz_1e21_V_per_m2": 2.84, "asymmetry": 0.1, "isotope": "2H", "quadrupole_coupling_size_MHz": 0.196, "highest_NQR_line_MHz": 0.152}, "H15": {"Vzz_1e21_V_per_m2": 2.75, "asymmetry": 0.09, "isotope": "2H", "quadrupole_coupling_size_MHz": 0.19, "highest_NQR_line_MHz": 0.147}, "H16": {"Vzz_1e21_V_per_m2": 2.92, "asymmetry": 0.06, "isotope": "2H", "quadrupole_coupling_size_MHz": 0.202, "highest_NQR_line_MHz": 0.154}, "H17": {"Vzz_1e21_V_per_m2": 2.78, "asymmetry": 0.09, "isotope": "2H", "quadrupole_coupling_size_MHz": 0.192, "highest_NQR_line_MHz": 0.148}, "O1": {"Vzz_1e21_V_per_m2": -15.4, "asymmetry": 0.14, "isotope": "17O", "quadrupole_coupling_size_MHz": 9.5, "highest_NQR_line_MHz": 2.84}, "O2": {"Vzz_1e21_V_per_m2": 17.0, "asymmetry": 0.55, "isotope": "17O", "quadrupole_coupling_size_MHz": 10.5, "highest_NQR_line_MHz": 3.0}, "O3": {"Vzz_1e21_V_per_m2": 16.8, "asymmetry": 0.58, "isotope": "17O", "quadrupole_coupling_size_MHz": 10.4, "highest_NQR_line_MHz": 2.96}, "N1": {"Vzz_1e21_V_per_m2": -6.11, "asymmetry": 0.62, "Vzz_axis": "at 90° to the line to its nearest atom, an H", "isotope": "14N", "quadrupole_coupling_size_MHz": 3.02, "highest_NQR_line_MHz": 2.74}, "N2": {"Vzz_1e21_V_per_m2": -7.5, "asymmetry": 0.42, "Vzz_axis": "at 58° to its shortest bond (to C)", "isotope": "14N", "quadrupole_coupling_size_MHz": 3.71, "highest_NQR_line_MHz": 3.17}, "N3": {"Vzz_1e21_V_per_m2": -7.45, "asymmetry": 0.38, "Vzz_axis": "at 56° to its shortest bond (to C)", "isotope": "14N", "quadrupole_coupling_size_MHz": 3.68, "highest_NQR_line_MHz": 3.11}}}, "structure": {"cell": {"a": 7.012, "b": 8.226, "c": 13.179, "alpha": 75.44, "beta": 83.93, "gamma": 67.67}, "sites": [["C", "2i", 0.0037, 0.3985, 0.372], ["C", "2i", 0.0067, 0.3374, 0.2725], ["C", "2i", 0.0462, 0.568, 0.1147], ["C", "2i", 0.0325, 0.2824, 0.9681], ["C", "2i", 0.0822, 0.5036, 0.8169], ["C", "2i", 0.1089, 0.7915, 0.9585], ["C", "2i", 0.1976, 0.7952, 0.2893], ["C", "2i", 0.2013, 0.0931, 0.4838], ["C", "2i", 0.2455, 0.205, 0.9815], ["C", "2i", 0.2947, 0.4237, 0.8313], ["C", "2i", 0.3045, 0.8187, 0.4481], ["C", "2i", 0.3756, 0.2756, 0.9137], ["C", "2i", 0.3807, 0.8532, 0.608], ["C", "2i", 0.3992, 0.7356, 0.5449], ["C", "2i", 0.4343, 0.9095, 0.7679], ["H", "2i", 0.036, 0.8658, 0.8829], ["H", "2i", 0.0341, 0.8571, 0.307], ["H", "2i", 0.0794, 0.7528, 0.7121], ["H", "2i", 0.0984, 0.3376, 0.5208], ["H", "2i", 0.1648, 0.2544, 0.2563], ["H", "2i", 0.1504, 0.8851, 0.9895], ["H", "2i", 0.2124, 0.5038, 0.1248], ["H", "2i", 0.2515, 0.6834, 0.9447], ["H", "2i", 0.2222, 0.6852, 0.2518], ["H", "2i", 0.2536, 0.8958, 0.2392], ["H", "2i", 0.2712, 0.9833, 0.7802], ["H", "2i", 0.3096, 0.0907, 0.0467], ["H", "2i", 0.3954, 0.4797, 0.7784], ["H", "2i", 0.4792, 0.5912, 0.5692], ["H", "2i", 0.5062, 1.0064, 0.7308], ["H", "2i", 0.4593, 0.7839, 0.074], ["H", "2i", 0.4927, 0.1726, 0.1579], ["O", "2i", 0.084, 0.4419, 0.6251], ["O", "2i", 0.3131, 0.7125, 0.3845], ["O", "2i", 0.4633, 0.7831, 0.7042], ["N", "2i", 0.1012, 0.2784, 0.4599], ["N", "2i", 0.2048, 0.9966, 0.416], ["N", "2i", 0.284, 0.0305, 0.5792]], "relaxed_in": "r²SCAN+rVV10", "starting_structure": "a measured one from the Crystallography Open Database"}, "ground_state": {"method": "r²SCAN+rVV10", "program": "dft", "energy_above_hull_meV_per_atom": 186, "magnetic_order": "none"}, "notes_on_the_results": {"notes": ["By Löwdin's projections, N1's p orbital along the axis of Vzz holds 1.56 electrons, and the two across it 1.25 each on average; N2's p orbital along the axis of Vzz holds 1.59 electrons, and the two across it 1.21 each on average; N3's p orbital along the axis of Vzz holds 1.58 electrons, and the two across it 1.21 each on average. These counts move charge from anions to cations, so they compare only between sites with like neighbours, and to about 0.03 electron. In our tests such counts followed large changes of a gradient, but not always those of about 10%.", "Where the asymmetry is near 1, Vzz's sign and axis say little.", "The remaining notes are on the crystal's structure and ground state.", "Its volume ends 7% smaller than in the measured structure from which it began. The calculation leaves out thermal and zero-point expansion."]}, "run_times": {"this_property": ["r²SCAN+rVV10 single point with electric field gradients (76 atoms, 72 k-points): 55 s on 16 vCPUs (Intel Xeon).", "r²SCAN+rVV10 single point (76 atoms, 72 k-points): 90 s on 16 vCPUs (Intel Xeon).", "Together these used 39 vCPU-minutes."]}}